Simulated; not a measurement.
{"formula": "PbO2", "space_group": "I4_1/amd", "property": "refractive index and optical absorption", "method": {"name": "r²SCAN by independent particles, moved to HSE06's gap, without excitons, local fields, phonons or spin–orbit coupling", "program": "dft", "known_error": "In our tests on 54 crystals with direct gaps over 1.2 eV, it missed the refractive index measured below the gap by 3% on average, while Abbe numbers were about a quarter too high, and absorption near the edge was often only half the measured."}, "caution": "Some of these results are doubtful; see the notes after them.", "structure": {"origin_choice": 2, "cell": {"a": 4.229, "c": 10.743}, "sites": [["Pb", "4a", 0, 0.75, 0.125], ["O", "8e", 0, 0.25, 0.0771]], "relaxed_in": "r²SCAN", "starting_structure": "a calculated one from the Open Quantum Materials Database"}, "values": {"refractive_index_at_long_wavelengths": 2.39, "electronic_permittivity": 5.72, "refractive_index_at_589_nm": 2.76, "refractive_index_at_589_nm_by_polarisation": {"across c": 2.61, "along c": 3.02}, "birefringence_at_long_wavelengths": 0.045, "birefringence_at_589_nm": 0.41, "abbe_number": null, "onset_of_direct_absorption_at_1_per_μm_eV": 1.6, "onset_above_band_gap_eV": 0.93, "onset_of_direct_absorption_at_10_per_μm_eV": 2.09, "direct_absorption_at_589_nm_per_μm": 10, "efficiency_of_an_ideal_solar_cell_0.5_μm_thick_by_direct_absorption_percent": 8.7}, "measured": ["Measured on PbO2 (rutile type, P42/mnm): electronic permittivity 6.76 (from n squared).", "Measured on PbO2 (P42/mnm): refractive index 2.3 (at 589 nm).", "Measured on PbO2 (plattnerite, P42/mnm): refractive index 2.3 (in the basal plane).", "Measured on PbO2 (rutile, P42/mnm): refractive index 2.25 (at 589 nm, along c).", "Measured on PbO2 (plattnerite, P42/mnm): refractive index 2.3 (at 671 nm, nearly opaque, no birefringence seen).", "Measured on PbO2 (rutile, P42/mnm): refractive index 2.35 (at 589 nm, in the basal plane).", "Measured on PbO2 (plattnerite, P42/mnm): size of the birefringence 0.005 (at 589 nm)."], "ground_state": {"method": "r²SCAN", "program": "dft", "energy_above_hull_meV_per_atom": 76, "magnetic_order": "none"}, "notes_on_the_results": {"notes": ["Every transition is moved up by 0.84 eV, which makes the least direct gap 1.40 eV, as in HSE06. The band gap in HSE06 is 0.66 eV, and without phonons nothing is absorbed between the two.", "The transition across r²SCAN's least direct gap, at Γ, is forbidden or nearly so: its Kane energy 2|p|²/m is under 0.01 eV. The first transition at that point whose mean Kane energy is 1 eV or more lies 0.18 eV higher.", "Some polarisation reaches 1 per μm at 1.59 eV, and at 1.90 eV all of them do, a spread of 0.32 eV. By axis, it is first reached at 1.59 eV across c and 1.90 eV along c.", "Up to 8 eV, the mean ε₂, smoothed by 0.1 eV, has peaks of 4.4 at 4.4 eV and 4.4 at 5.2 eV.", "Light of 589 nm lies above the direct gap, so the index there is the real part of a complex one, which we haven't tested and which can change fast with the wavelength. The mean index doesn't rise from 656 nm to 486, where it is 2.74 and 2.54, so it has no Abbe number.", "Sunlight (AM1.5G) offers 61.1 mA/cm² above the band gap of 0.66 eV, of which a film 500 nm thick on a mirror, with no reflection at its front, absorbs 26.0 by direct transitions. With only the radiative loss of a perfect absorber with that gap, a film's efficiency would be 8.7%. With so indirect a gap a real film also absorbs with a phonon's help, as silicon does, and could be far more efficient. That is as uncertain as the absorption near the edge.", "The shift exceeds the gap that it corrects, so the strength of the absorption near the edge is uncertain. If p, d or f levels of Pb form a band edge, spin–orbit coupling mixes them, which can brighten a weak or forbidden transition, though not one that parity forbids, and can shrink the spread between polarisations.", "The onsets share the error of HSE06's gap. In our tests on 27 semiconductors to which it gave under 1 eV, HSE06 missed the measured gap by 0.2 eV on average.", "The remaining notes are on the crystal's structure and ground state.", "The crystal lies 76 meV per atom above another structure of this formula, a measured one (COD 9014175) in space group P4_2/mnm.", "In r²SCAN, a gap as narrow as this crystal's is often half the real one, or less."]}, "run_times": {"this_property": ["HSE06 single point with band energies (6 atoms, 147 k-points, bands at 7 k-points): 13 s on 16 vCPUs (AMD EPYC).", "r²SCAN single point with independent-particle optics (6 atoms, 400 k-points, 200-point k-mesh for the optics, 47 bands, k·p interpolation between the k-points): 15 s on 4 vCPUs (AMD EPYC).", "r²SCAN single point with independent-particle optics (6 atoms, 400 k-points, 1 k-point for the optics, 9 empty bands): 6 s on 4 vCPUs (AMD EPYC).", "Together these used 4.9 vCPU-minutes."]}}